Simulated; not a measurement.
{"formula": "Y5Ni6In11", "space_group": "Cmmm", "property": "electric field gradients and quadrupole couplings", "method": {"name": "r²SCAN", "program": "our DFT code", "known_error": "In our tests on 74 crystals, 83 quadrupole couplings of various elements lay typically 10% from the measured ones, and within 25% four times in five, though small ones can be far off."}, "notes": ["The gradients are for atoms at rest. Vzz is the tensor's principal value of largest size. A coupling is the size of eQVzz/h, for the isotope's tabulated quadrupole moment Q (Stone, IAEA, INDC(NDS)-0833, 2021). A site's number counts its element's sites in the structure's order.", "Spin–orbit coupling is left out, which can move the gradients at and beside In. In our tests it moved some heavy elements' by next to nothing, and Bi's in Bi₂Se₃ by over half."], "caution": "Some of these results are doubtful; see the notes after them.", "values": {"sites": {"Y1": {"Vzz_1e21_V_per_m2": 7.7, "asymmetry": 0.75}, "Y2": {"Vzz_1e21_V_per_m2": 2.7, "asymmetry": 0.95}, "Ni1": {"Vzz_1e21_V_per_m2": 1.36, "asymmetry": 0.78, "isotope": "61Ni", "quadrupole_coupling_size_MHz": 5.34, "highest_NQR_line_MHz": 2.93}, "Ni2": {"Vzz_1e21_V_per_m2": 3.63, "asymmetry": 0.55, "isotope": "61Ni", "quadrupole_coupling_size_MHz": 14.2, "highest_NQR_line_MHz": 7.47}, "In1": {"Vzz_1e21_V_per_m2": 24.1, "asymmetry": 0.07, "Vzz_axis": "along b", "isotope": "115In", "quadrupole_coupling_size_MHz": 449, "highest_NQR_line_MHz": 74.8}, "In2": {"Vzz_1e21_V_per_m2": 10.0, "asymmetry": 0.34, "Vzz_axis": "along b", "isotope": "115In", "quadrupole_coupling_size_MHz": 187, "highest_NQR_line_MHz": 30.8}, "In3": {"Vzz_1e21_V_per_m2": 4.14, "asymmetry": 0.94, "Vzz_axis": "along c", "isotope": "115In", "quadrupole_coupling_size_MHz": 77.3, "highest_NQR_line_MHz": 11.9}, "In4": {"Vzz_1e21_V_per_m2": 10.2, "asymmetry": 0.93, "Vzz_axis": "along c", "isotope": "115In", "quadrupole_coupling_size_MHz": 190, "highest_NQR_line_MHz": 29.3}, "In5": {"Vzz_1e21_V_per_m2": 9.79, "asymmetry": 0.8, "Vzz_axis": "at 87° to its shortest bond (to Ni)", "isotope": "115In", "quadrupole_coupling_size_MHz": 183, "highest_NQR_line_MHz": 28.8}}}, "structure": {"cell": {"a": 14.337, "b": 14.516, "c": 4.304}, "sites": [["Y", "2a", 0, 0, 0], ["Y", "8q", 0.1746, 0.3662, 0.5], ["Ni", "4g", 0.403, 0, 0], ["Ni", "8q", 0.1361, 0.0835, 0.5], ["In", "2c", 0.5, 0, 0.5], ["In", "4g", 0.2222, 0, 0], ["In", "4i", 0, 0.3426, 0], ["In", "4j", 0, 0.197, 0.5], ["In", "8p", 0.1579, 0.1939, 0]], "relaxed_in": "r²SCAN", "starting_structure": "a guess, made by putting other elements into another crystal's structure, and relaxing or resizing it with learned potentials"}, "ground_state": {"method": "r²SCAN", "program": "our DFT code", "energy_above_hull_meV_per_atom": 19, "magnetic_order": "none"}, "notes_on_the_results": {"notes": ["By Löwdin's projections, In1's p orbital along the axis of Vzz holds 0.64 electrons, and the two across it 0.92 each on average; In2's p orbital along the axis of Vzz holds 0.74 electrons, and the two across it 0.92 each on average; In4's p orbital along the axis of Vzz holds 0.64 electrons, and the two across it 0.81 each on average. These counts move charge from anions to cations, so they compare only between sites with like neighbours, and to about 0.03 electron. In our tests such counts followed large changes of a gradient, but not always those of about 10%.", "The gradient at Ni1 and Ni2 is less sure than the known error says. In our repeats of gradients over 0.3 × 10²¹ V/m² that passed our other checks, our DFT code's and VASP's sizes differed by over a quarter at 17 of 48 sites of Ni and 12 of 44 of Ir, against 4% of all others.", "At Y1, Y2, Ni1 and Ni2, a coarser mesh of k-points may change the gradient by up to a quarter, or by 0.04 × 10²¹ V/m² where it is small.", "Where the asymmetry is near 1, Vzz's sign and axis say little."]}, "run_times": {"this_property": ["Our DFT code, r²SCAN single point with electric field gradients, 2 runs (22 atoms): 31 s (192 k-points) and 96 s (450 k-points) on 16 vCPUs (Intel Xeon).", "Our DFT code, r²SCAN single point (22 atoms, 192 k-points): 43 s on 16 vCPUs (Intel Xeon).", "Together these used 45 vCPU-minutes."]}}